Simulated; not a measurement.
{"formula": "Li4NiRuO6", "space_group": "C2", "property": "magnetocrystalline anisotropy and orbital moments", "method": {"name": "r²SCAN with spin–orbit coupling, by second variation with a local stand-in for r²SCAN's exchange–correlation kernel in the spins' response", "program": "dft", "known_error": "Our tests hardly cover such a crystal, and so don't give its error."}, "notes": ["Orbital moments are means over a site's atoms, within atomic spheres, in second variation, and positive where parallel to the atom's spin.", "With 4d and 5d ions we have set three insulators against measurements, whose sizes are uncertain by a factor of two or three. For SrRu₂O₆ and NaOsO₃ r²SCAN gave the measured easy axis, but a smaller size, by up to about five times, or fifteen with canting left out. For (NH₄)₂ReF₆, with rubidium standing in for its ammonium, it gave about twice the size that a powder's susceptibility suggests, and the other sign.", "The finest k-mesh has 600 points, with 120 empty bands and a smearing of 0.05 eV.", "The anisotropy is for 0 K, and includes the dipolar energy. We haven't tested the orbital moments against measurements.", "An element's sites are numbered as they come in the structure.", "The remaining notes are on the crystal's structure and ground state.", "r²SCAN+U can choose the wrong magnetic order, or give one to a crystal that really has none."], "caution": "Some of these results are doubtful; see the notes after them.", "values": {"anisotropy_constant_MJ_per_m3": 0.42, "anisotropy_energy_meV_per_magnetic_atom": 0.14, "easy_axis": "[0.51 0 1]", "hard_axis": "[1 0 −0.19]", "direction_is_clear_of_the_known_error": null, "orbital_moments_μB": {"spins along [0.51 0 1]": {"Ni": 0.048, "Ru": -0.016, "O1": 0.003, "O2": 0.004, "O3": 0.002}, "spins along b": {"Ni": 0.051, "Ru": -0.013, "O1": 0.002, "O2": 0.004, "O3": 0.001}}}, "structure": {"cell": {"a": 5.074, "b": 8.605, "c": 5.082, "beta": 110.71}, "sites": [["Li", "2a", 0, 0, 0], ["Li", "2a", 0, 0.3244, 0], ["Li", "2a", 0, 0.6466, 0], ["Li", "2b", 0, 0.1599, 0.5], ["Ni", "2b", 0, 0.4947, 0.5], ["Ru", "2b", 0, 0.8309, 0.5], ["O", "4c", 0.2219, 0.6589, 0.7314], ["O", "4c", 0.2495, 0.8374, 0.2816], ["O", "4c", 0.2419, 0.9841, 0.7426]], "relaxed_in": "r²SCAN+U (U = 2.4 eV on Ni)", "starting_structure": "a calculated one from the Open Quantum Materials Database"}, "ground_state": {"method": "r²SCAN+U", "program": "dft", "energy_above_hull_meV_per_atom": 1, "magnetic_order": "antiferromagnetic"}, "notes_on_the_results": {"notes": ["In the calculated order, spins are opposed in 1/3 of the Ni–Ru pairs at 2.90 Å. The real crystal's pattern can be another.", "These values may be far off, even in sign, since it is an insulator whose Ni has 4 of one spin's d orbitals, and 3 of the other's, over 80% full.", "Spin–orbit coupling is added to the collinear state by second variation. In r²SCAN the spin moments within atomic spheres are Ni ±0.91, Ru ±1.50, O1 ±0.12, O2 ±0.07, O3 ±0.24 μB. This calculation leaves out the U, so its moments and gap differ from the ground state's. The magnetic atoms are taken to be those of Ni and Ru. Without spin–orbit coupling, and on a rough k-mesh, the gap is about 0.9 eV.", "The easiest direction comes out as [0.51 0 1]. Spins along b cost 0.137 meV per magnetic atom more, and along [1 0 −0.19], the hardest, 0.245. The barrier between the first two is K = 0.42 MJ/m³. In our tests on insulators semilocal functionals have missed by as much as this K, so which direction is easiest is in some doubt.", "In meV per magnetic atom, the energy along b less that along [0.51 0 1] is made of +0.133 from spin–orbit coupling in second variation and +0.004 from the dipolar fields of every atom's moment, an anion's too (without a sample's shape). Half the change in each element's spin–orbit energy is Li +0.000, Ni −0.005, Ru +0.121, O +0.016. That splits what two elements cause together equally between them, and would add up to the first part if second order were exact.", "The remaining notes are on the crystal's structure and ground state.", "The crystal has moments on Ru, which has no U, and in our tests on such compounds the gap in r²SCAN+U was typically a third of HSE06's.", "The ground state leaves out spin–orbit coupling, which is strong on Ru, and can change or remove the moments, and with them the order and any gap."]}, "run_times": {"this_property": ["r²SCAN single point with force-theorem magnetic anisotropy, 2 runs (24 atoms, 75 k-points, spin-polarised): 26 s and 1.9 min (600-point k-mesh for the non-self-consistent bands) on 16 vCPUs (AMD EPYC).", "pymatgen, Ewald sums of magnetic dipoles: 1 s on 4 vCPUs (Intel Xeon).", "Together these used 37 vCPU-minutes."]}}